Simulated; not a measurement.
{"formula": "Sc3GaO6", "space_group": "Cmc2_1", "property": "refractive index and optical absorption", "method": {"name": "r²SCAN by independent particles, moved to HSE06's gap, without excitons, local fields, phonons or spin–orbit coupling", "program": "dft", "known_error": "In our tests on 54 crystals with direct gaps over 1.2 eV, it missed the refractive index measured below the gap by 3% on average, while Abbe numbers were about a quarter too high, and absorption near the edge was often only half the measured."}, "notes": ["Coordinates of k are in the reciprocal axes of the conventional cell.", "The remaining notes are on the crystal's structure and ground state.", "The gap in r²SCAN is typically 20 to 30% too narrow, by our tests."], "caution": "The crystal's structure or ground state is in some doubt; see the notes after the results.", "values": {"refractive_index_at_long_wavelengths": 2.0, "electronic_permittivity": 3.99, "refractive_index_at_589_nm": 2.03, "refractive_index_at_589_nm_by_polarisation": {"along a": 2.03, "along b": 2.01, "along c": 2.06}, "birefringence_at_long_wavelengths": 0.044, "birefringence_at_589_nm": 0.046, "abbe_number": 42, "onset_of_direct_absorption_at_1_per_μm_eV": 6.09, "onset_above_band_gap_eV": 0.25, "onset_of_direct_absorption_at_10_per_μm_eV": 6.21, "direct_absorption_at_589_nm_per_μm": 0, "efficiency_of_an_ideal_solar_cell_0.5_μm_thick_by_direct_absorption_percent": 0.0}, "structure": {"cell": {"a": 8.285, "b": 10.42, "c": 5.117}, "sites": [["Sc", "4a", 0, 0.0995, 0], ["Sc", "8b", 0.1929, 0.3967, 0.0573], ["Ga", "4a", 0, 0.3038, 0.5798], ["O", "4a", 0, 0.2844, 0.227], ["O", "4a", 0, 0.4625, 0.7453], ["O", "8b", 0.1617, 0.0236, 0.2779], ["O", "8b", 0.1639, 0.2288, 0.7737]], "relaxed_in": "r²SCAN", "starting_structure": "a calculated one from the Alexandria database"}, "ground_state": {"method": "r²SCAN", "program": "dft", "energy_above_hull_meV_per_atom": 61, "magnetic_order": "none"}, "notes_on_the_results": {"notes": ["Every transition is moved up by 1.31 eV, which makes the least direct gap 5.95 eV, as in HSE06. The band gap in HSE06 is 5.84 eV, and without phonons nothing is absorbed between the two.", "The transition across r²SCAN's least direct gap, at the zone-boundary point k = (0, 1, 0), is forbidden or nearly so: its Kane energy 2|p|²/m is under 0.01 eV. The first transition at that point whose mean Kane energy is 1 eV or more lies 1.25 eV higher.", "Some polarisation reaches 1 per μm at 6.03 eV, and at 6.18 eV all of them do, a spread of 0.15 eV. By axis, it is first reached at 6.03 eV along a, 6.14 eV along b and 6.18 eV along c.", "Up to 13 eV, the mean ε₂, smoothed, has a peak of 8.1 at 9.3 eV.", "The onsets share the error of HSE06's gap. In our tests on crystals other than halides to which it gave 4 to 6 eV, HSE06 missed 14 measured band gaps by 0.4 eV on average, nearly always too narrow, and 28 edges of absorption by as much, either way.", "The remaining notes are on the crystal's structure and ground state.", "Another structure of this formula, one from Alexandria in space group R-3, lies 50 meV per atom below the crystal."]}, "run_times": {"this_property": ["HSE06 single point with band energies (20 atoms, 36 k-points, bands at 7 k-points): 46 s on 16 vCPUs (AMD EPYC).", "r²SCAN single point with independent-particle optics, 2 runs (20 atoms, 90 k-points): 24 s (1 k-point for the optics, 65 empty bands) and 9.4 min (82 empty bands) on 4 vCPUs (AMD EPYC).", "Together these used 51 vCPU-minutes."]}}